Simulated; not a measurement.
{"formula": "TlBa2InO5", "space_group": "Ima2", "property": "relaxed structure and formation energy", "method": {"name": "r²SCAN", "program": "dft", "known_error": "On oxides and halides in our tests, it missed measured formation enthalpies by 0.07 eV per atom and volumes by 1% on average. Its competing phases and elements may have used any of our builds. Put on one zero, their energies agreed within 0.13 meV per atom in nine of ten, but about one magnetic run in fifty ended in another state."}, "notes": ["A learned potential took the relaxation's first steps, and DFT finished it. No distortion of lower symmetry was looked for, except any that an order of spins or orbitals brings, so the crystal may be unstable against one.", "The values with spin–orbit coupling rest on a further run, with no atom moved. All the others leave it out.", "The hull is built from a list of measured and predicted phases of these elements, in the same method. Most of those were relaxed by a learned potential and then loosely by DFT, which in a few left the potential's cell as it was.", "Without spin–orbit coupling, which lowers free atoms of Tl, Pb, Bi and Po, the cohesive energy is too high.", "A label such as O1 counts that element's sites, in the structure's order.", "Our list of phases has no other structure of this formula, so none was compared.", "The gap of an oxide of Zn, Cd, In or tetravalent Sn in r²SCAN is often half the real one."], "caution": "Some of these results are doubtful; see the notes after them.", "values": {"formation_energy_eV_per_atom": -2.064, "energy_above_hull_meV_per_atom": 0, "cohesive_energy_eV_per_atom": 4.59, "band_gap_eV": 0.67, "gap_is_direct": true, "least_direct_gap_eV": 0.67, "density_g_per_cm3": 7.19, "volume_Å3_per_atom": 17.3, "magnetic_order": "none", "formation_energy_with_spin_orbit_eV_per_atom": -2.058, "band_gap_with_spin_orbit_eV": 0.69, "least_direct_gap_with_spin_orbit_eV": 0.69, "dimensions_of_bonding": 3, "is_polar": true, "nearest_neighbours_Å": {"Tl–O": 2.11, "In–O": 2.13, "Ba–O": 2.62}, "neighbours": {"Tl": "4 O (2 at 2.11, 1 at 2.22 and 1 at 2.23 Å) [TlO₄, with angles of 100, 101, 102 and 145°]", "Ba": "9 O at 2.62 to 3.38 Å", "In": "6 O (4 at 2.13 and 2 at 2.31 Å) [InO₆ octahedron, angles 86 to 94°]", "O1": "2 Tl at 2.22 and 2.23 Å (120° apart) and 2 Ba at 2.62 Å", "O2": "2 In at 2.13 Å (174° apart) and 4 Ba at 2.78 to 2.88 Å", "O3": "1 Tl at 2.11 Å, 1 In at 2.31 Å (Tl–O–In 156°) and 4 Ba at 2.75 to 3.38 Å"}, "shortest_distances_of_other_pairs_Å": {"Ba–In": 3.5, "Tl–Ba": 3.71, "Ba–Ba": 3.73, "Tl–Tl": 3.85}, "lowest_mixture_of_other_formulas": [{"formula": "Tl2Ba2O5", "space_group": "Pnma", "share_of_atoms": 0.5, "formation_energy_eV_per_atom": -1.769, "structure_is_from": "the Materials Project"}, {"formula": "Ba3In2O6", "space_group": "I4/mmm", "share_of_atoms": 0.306, "formation_energy_eV_per_atom": -2.413, "structure_is_from": "the Materials Project"}, {"formula": "BaIn2O4", "space_group": "P2_1/m", "share_of_atoms": 0.194, "formation_energy_eV_per_atom": -2.17, "structure_is_from": "OQMD"}], "energy_above_that_mixture_meV_per_atom": -20}, "structure": {"cell": {"a": 17.217, "b": 6.062, "c": 5.967}, "sites": [["Tl", "4b", 0.25, 0.0491, 0], ["Ba", "8c", 0.1082, 0.5097, 0.0247], ["In", "4a", 0, 0, 0.0276], ["O", "4b", 0.25, 0.1077, 0.6305], ["O", "8c", 0.006, 0.2467, 0.7746], ["O", "8c", 0.1329, 0.5434, 0.5468]], "relaxed_in": "r²SCAN", "before_relaxation": {"source": "a guess, made by putting other elements into another crystal's structure, and relaxing or resizing it with learned potentials", "space_group": "Ima2", "cell": {"a": 17.21, "b": 6.068, "c": 5.974}, "sites": [["Tl", "4b", 0.25, 0.0516, 0], ["Ba", "8c", 0.1077, 0.5102, 0.0283], ["In", "4a", 0, 0, 0.0317], ["O", "4b", 0.25, 0.103, 0.6278], ["O", "8c", 0.0062, 0.2471, 0.7792], ["O", "8c", 0.1329, 0.5419, 0.548]]}}, "notes_on_the_results": {"notes": ["With a gap as narrow as this crystal's, r²SCAN can put the wrong valley lowest, as it does in Ge.", "Through its 4 O, Tl shares edges with 4 Ba, and corners with 2 Tl (Tl–O–Tl 120°), 4 Ba and 2 In. Through its 9 O, Ba shares faces with 5 Ba and 4 In, edges with 2 Tl, and corners with 2 Tl and 9 Ba. Through its 6 O, In shares faces with 8 Ba, and corners with 2 Tl and 4 In (In–O–In 174°).", "The formation energy is relative to hcp Tl, bcc Ba, tetragonal In and O₂ molecules.", "The relaxed crystal is itself among the listed phases, one built by analogy with a form of Ba₂InGaO₅.", "No moments survive from a start with parallel spins.", "The band gap is direct, at Γ. The valence bands are as high at the zone-boundary point k = (1, 0, 0), to within 0.01 eV. Here k is in the reciprocal axes of the conventional cell."]}, "run_times": {"relaxation_and_ground_state": ["The learned potential PET-MAD, first guess at the structure, which DFT may not use (18 atoms): 11 s on 4 vCPUs (AMD EPYC).", "r²SCAN single point, 3 runs (18 atoms): from 14 s (36 k-points) to 25 s (144 k-points) on 4 vCPUs (Intel Xeon), summing to 57 s.", "r²SCAN relaxation (18 atoms, 64 k-points, 5 steps): 14 s on 16 vCPUs (Intel Xeon).", "r²SCAN single point with band energies (18 atoms, 72 k-points, bands at 93 k-points): 26 s on 16 vCPUs (Intel Xeon).", "r²SCAN single point with band energies (18 atoms, 72 k-points, bands at 8 k-points): 22 s on 4 vCPUs (Intel Xeon).", "r²SCAN+SOC single point with band energies (18 atoms, 36 k-points, bands at 8 k-points): 14 s on 16 vCPUs (AMD EPYC).", "Together these used 20 vCPU-minutes."]}}